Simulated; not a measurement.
{"formula": "ZnV3O8", "space_group": "Iba2", "property": "band gap and magnetic moments under pressure", "method": {"name": "r²SCAN+U (U = 1 eV on V), from cells of slightly less and more volume with the shape and atoms relaxed, at 0 K", "program": "dft", "known_error": "In our tests of r²SCAN on nine mostly stiff crystals without moments, the gap's dE/d ln V was on average 1.0 eV from the measured one and its dE/dP 7 meV per GPa, though a soft crystal's error per GPa can be many times that, and those tests say nothing of a magnet's slopes."}, "notes": ["The remaining notes are on the crystal's structure and ground state.", "r²SCAN+U can choose the wrong magnetic order, or give one to a crystal that really has none.", "A U can give moments to a compound with one d electron that really has none, as it does the metal SrVO₃, and VO₂, whose ions really pair."], "caution": "The crystal's structure or ground state is in some doubt; see the notes after the results.", "values": {"gap_slope_with_pressure_meV_per_GPa": -28.8, "gap_slope_with_log_volume_eV": 3.46, "least_direct_gap_slope_with_log_volume_eV": 3.4, "log_moment_slope_with_log_volume": 0.34, "hydrostatic_bulk_modulus_GPa": 120}, "structure": {"cell": {"a": 9.831, "b": 14.295, "c": 8.417}, "sites": [["Zn", "8c", 0.1723, 0.1561, 0], ["V", "8c", 0.0561, 0.298, 0.6943], ["V", "8c", 0.1591, 0.1505, 0.3836], ["V", "8c", 0.1677, 0.4777, 0.1891], ["O", "8c", 0.0105, 0.1103, 0.4357], ["O", "8c", 0.018, 0.4203, 0.6838], ["O", "8c", 0.0876, 0.2334, 0.2044], ["O", "8c", 0.1449, 0.2624, 0.5316], ["O", "8c", 0.1509, 0.2732, 0.8566], ["O", "8c", 0.2277, 0.4229, 0.0293], ["O", "8c", 0.2247, 0.0814, 0.1997], ["O", "8c", 0.2173, 0.4199, 0.3454]], "relaxed_in": "r²SCAN+U (U = 1 eV on V)", "starting_structure": "a measured one from the Crystallography Open Database"}, "ground_state": {"method": "r²SCAN+U", "program": "dft", "energy_above_hull_meV_per_atom": 0, "band_gap_eV": 1.59, "magnetic_order": "ferromagnetic", "kind_of_order_is_decided_in_this_method": false}, "notes_on_the_results": {"notes": ["With 2% less and more volume (steps of 0.02 in ln V), and the shape and atoms relaxed, in the same magnetic order, the pressure changes by +2.50 and −2.31 GPa, which is a bulk modulus of 120 GPa. Each 1% of volume changes a by 0.25%, b by 0.27% and c by 0.48%.", "The r²SCAN+U gap changes by −69 meV when squeezed and by +69 meV when stretched, so dE/d ln V is 3.46 eV and dE/dP is −28.8 meV per GPa.", "The least direct gap changes by −68 meV when squeezed and by +68 meV when stretched, so its dE/d ln V is 3.40 eV and its dE/dP is −28.3 meV per GPa.", "The integral of the spin density's size, which is 0.12 μB per atom, changes by −0.68% when squeezed and by +0.67% when stretched, so d ln m/d ln V is 0.34. The net moment doesn't change.", "The remaining notes are on the crystal's structure and ground state.", "The magnetic order is undecided, since the lowest states are too close to rank with confidence.", "The gap depends on the order: in r²SCAN+U and on the same k-points, another state, with opposed spins and no net moment, has a gap that is 0.06 eV wider."]}, "run_times": {"this_property": ["r²SCAN+U relaxation in a fixed cell, 6 runs (48 atoms, 72 k-points, spin-polarised): from 94 s (2 steps) to 4.2 min (7 steps) on 16 vCPUs (AMD EPYC), summing to 16 min.", "r²SCAN+U single point with band energies, 3 runs (48 atoms, 72 k-points, bands at 24 k-points, spin-polarised): 76 to 79 s each on 16 vCPUs (AMD EPYC), summing to 3.9 min.", "Together these used 5.4 vCPU-hours."]}}